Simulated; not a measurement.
{"formula": "MnFe", "space_group": "Pmma", "property": "orbital make-up of the electronic states", "method": {"name": "r²SCAN, with Löwdin's projections of the states", "program": "our DFT code", "known_error": "In our tests on 61 crystals, our DFT code and VASP agreed within 0.05 eV on a centre and 1 point on a share nine times in ten, but another choice of orbitals often changes a share by 10 to 60% of itself, and typically moves a centre by 0.1 eV, or by 0.3 for an early metal's d and 0.7 for a metal's p."}, "notes": ["Our DFT code projects the states on free atoms' orbitals, made orthogonal by Löwdin's method, and our own script averages over energy, so counts and shares are approximate.", "A shell's centre is the mean energy of the middle 80% of its filled states, over all its element's atoms, and its marks are the means around their 10% and 90% points. Its count includes its share of the bonds, so a formally empty shell has one too.", "Energies are from the Fermi level, and states are counted down to −12 eV. A shell may have gaps between its marks, so its centre is a mean and needn't be a level. Weight in a distant band can pull a mark far out, and the centre too.", "Densities of states are of both spins, and are converged to about 5%, except beside narrow peaks and in dips. Those at the Fermi level are averaged over about 0.1 eV, so beside a steep edge they take in its tail.", "The rest of the states lies in shells that aren't named, such as most elements' outer s, or in no orbital, as between the atoms. Most metals' empty p shells aren't projected on, so their neighbours' counts and shares take in part of that weight.", "The remaining notes are on the crystal's structure and ground state.", "r²SCAN puts the magnetic metals Cr, Fe and Co too low in energy beside many of their compounds, so one that has been made can seem unstable, most of all where that element is among its competing phases.", "r²SCAN can give a metal moments that are too large, or that the real one lacks, and can choose the wrong order.", "r²SCAN's large moments on Mn made several metals' volumes over 5% too large in our tests."], "caution": "The crystal's structure or ground state is in some doubt; see the notes after the results.", "structure": {"cell": {"a": 4.283, "b": 2.666, "c": 4.68}, "sites": [["Mn", "2e", 0.25, 0, 0.1474], ["Fe", "2f", 0.25, 0.5, 0.6319]], "relaxed_in": "r²SCAN", "starting_structure": "a calculated one from the Open Quantum Materials Database"}, "values": {"filled_shells": {"Mn 3d": {"electrons_per_atom": 5.6, "centre_eV": -3.0, "lower_mark_eV": -4.6, "upper_mark_eV": -1.2}, "Fe 3d": {"electrons_per_atom": 6.8, "centre_eV": -2.68, "lower_mark_eV": -4.6, "upper_mark_eV": -0.8}}, "states_at_the_fermi_level_per_eV_per_atom": 0.57, "mean_states_per_eV_per_atom_in_ranges_from_the_fermi_level": {"−1.5 to 0 eV": 0.8, "−0.3 to 0 eV": 0.72, "0 to 0.3 eV": 0.69, "0 to 1.5 eV": 1.06}, "shares_at_the_fermi_level_percent": {"Fe 3d": 44, "Mn 3d": 32, "the rest": 24}, "states_at_the_fermi_level_per_eV_per_atom_of_its_element": {"Mn 3d": 0.37, "Fe 3d": 0.5}}, "ground_state": {"method": "r²SCAN", "program": "our DFT code", "energy_above_hull_meV_per_atom": 138, "magnetic_order": "antiferromagnetic"}, "notes_on_the_results": {"notes": ["Within 1.5 eV of the Fermi level the density of states, per eV and atom and averaged over about 0.1 eV, is highest (1.47) at +0.85 eV. Within 1.5 eV of the Fermi level it is lowest (0.52) at +0.05 eV.", "The remaining notes are on the crystal's structure and ground state.", "Another structure of this formula, one from the Materials Project in space group P4/mmm, lies 23 meV per atom below the crystal.", "Against the structure on which the magnetic orders were first compared, the lowest one's relaxation strains the crystal by up to 2.9% and shifts atoms by up to 0.12 Å."]}, "run_times": {"this_property": ["Our DFT code, r²SCAN single point with density of states (8 atoms, 416 k-points, 2,625-point k-mesh for the density of states, spin-polarised): 27 s on 16 vCPUs (AMD EPYC)."]}}